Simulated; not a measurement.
{"material": "amorphous Ga₈Te₈₀S₁₂", "nominal_atomic_percent": {"Ga": 8.0, "S": 12.0, "Te": 80.0}, "how_its_cells_were_made": "A learned potential (a NEP) cooled 6 melts of about 100 atoms (starting temperature 1200 K) at 0.7 K/ps, under 0.3 GPa, and another, PET-MAD, annealed them. VASP, in r²SCAN+rVV10 without spin, then relaxed each glass's atoms and volume at 0 K. The melts were cooled under a load, which was chosen to bring six trial glasses near their measured densities. So fast a quench leaves more disorder than a real glass has, and the composition may really crystallise or unmix.", "caution": "Some of these results are doubtful; see the notes after them.", "cell": "Number 2 of 6. One cell's values scatter about the glass's.", "atoms_in_the_cell": {"Ga": 8, "S": 12, "Te": 80}, "structure": {"method": "A learned potential's quench, last relaxed in r²SCAN+rVV10 by our DFT code.", "cubic_cell_side_angstrom": 15.056, "positions_angstrom": {"Ga": [[8.24, 1.65, 3.85], [11.08, 2.37, 5.91], [5.3, 0.5, 2.03], [7.33, 13.18, 3.85], [5.48, 0.48, 5.88], [6.45, 12.22, 7.16], [6.97, 9.81, 4.66], [8.83, 14.89, 6.82]], "S": [[5.82, 1.53, 0.06], [6.55, 13.68, 1.82], [8.68, 12.72, 7.47], [12.43, 1.72, 4.15], [5.96, 1.75, 3.95], [7.0, 1.0, 7.46], [5.53, 13.27, 5.3], [9.01, 14.67, 4.49], [8.55, 11.28, 3.98], [9.23, 3.37, 4.99], [6.47, 9.99, 6.84], [10.75, 0.8, 7.49]], "Te": [[9.72, 9.31, 13.77], [2.98, 9.2, 5.5], [9.35, 6.61, 2.52], [6.93, 6.71, 10.58], [12.65, 13.21, 13.97], [2.5, 4.24, 1.44], [7.31, 7.1, 4.45], [1.14, 14.25, 13.01], [12.36, 4.41, 6.98], [12.88, 8.18, 14.45], [14.35, 5.63, 1.22], [12.65, 5.8, 12.36], [14.57, 14.81, 1.68], [1.78, 13.84, 6.33], [12.57, 13.54, 6.21], [4.44, 6.08, 2.29], [6.19, 4.15, 9.77], [4.58, 1.18, 11.47], [8.04, 13.1, 10.26], [1.57, 8.11, 1.77], [3.17, 1.11, 6.91], [14.87, 7.09, 7.39], [12.35, 8.05, 5.47], [4.02, 6.38, 12.6], [6.46, 8.79, 1.05], [14.6, 10.02, 1.64], [14.39, 9.28, 10.46], [10.94, 0.81, 13.69], [3.06, 11.92, 0.28], [0.98, 3.47, 12.17], [12.03, 14.53, 10.74], [10.82, 9.35, 7.44], [3.49, 4.94, 6.51], [3.71, 10.52, 11.51], [14.55, 2.97, 7.88], [3.91, 2.46, 14.0], [7.03, 5.26, 14.14], [0.83, 11.86, 3.37], [6.72, 4.46, 1.71], [14.19, 14.11, 9.11], [14.2, 0.66, 5.47], [2.79, 0.11, 2.52], [12.02, 3.32, 11.08], [9.51, 5.75, 9.83], [3.44, 7.92, 10.32], [3.9, 13.55, 13.19], [14.55, 9.93, 13.15], [8.76, 10.54, 1.08], [8.87, 14.96, 0.25], [11.23, 12.08, 11.86], [7.19, 13.05, 12.98], [3.3, 4.63, 9.25], [2.43, 12.3, 8.63], [0.85, 7.19, 4.48], [1.45, 9.39, 7.87], [7.71, 3.89, 7.15], [1.08, 0.5, 10.61], [13.7, 5.33, 3.9], [5.09, 13.04, 9.25], [0.26, 5.03, 9.66], [14.44, 11.47, 5.72], [4.96, 10.08, 2.95], [11.73, 11.86, 1.16], [11.03, 8.72, 3.09], [7.22, 0.69, 11.97], [1.38, 5.94, 13.35], [8.61, 6.55, 6.98], [8.04, 10.21, 9.97], [11.54, 7.53, 10.39], [9.65, 3.21, 12.54], [12.71, 10.94, 8.63], [11.99, 14.41, 2.51], [2.32, 2.57, 3.66], [4.79, 7.37, 6.65], [12.7, 3.52, 0.39], [9.76, 5.81, 13.83], [14.71, 1.75, 14.7], [7.22, 9.81, 12.52], [3.37, 9.44, 14.13], [9.25, 2.31, 1.59]]}}, "density": {"method": "The volume that VASP's r²SCAN+rVV10 gave after the learned potential's quench.", "known_error": "It was about 4% under the measured density in 32 chalcogenide glasses and films.", "g_per_cm3": 5.43}, "thermal_conductivity": {"method": "Calculated by the harmonic theory of Allen and Feldman, in r²SCAN+rVV10 without spin, by our plane-wave PAW DFT code. That relaxed the cell's atoms again at its volume, to 0.003 eV/Å, and found its force constants by perturbation theory, at 420 eV and Γ. They were interpolated to 4×4×4 wavevectors. The long-ranged forces of the Born charges are left out in this cell, where the filled and empty levels at that k-point, which may be a defect's, lie within 0.5 eV, and the levels there are smeared by 0.05 eV. A mode's diffusivity sums its couplings to the others by the heat flux, and we gave that sum's delta function a Gaussian's standard deviation of 0.28 meV, which is four spacings of the lower half of the modes. The modes have Bose–Einstein statistics, and the structure is frozen at every temperature. Anharmonicity, the long free paths of sound waves, any electrons' heat and a film's interfaces are left out.", "known_error": "It usually reads low, and it failed its check on changes. For about 35 chalcogenide glasses and films at room temperature, it gave a median of about 0.75 of the measured value, and 0.6 to 1.15 for eight in ten. Most bulk selenides read about 0.7, as did Ge₂Sb₂Te₅, the best-measured film, while one laboratory's films and two Te-rich glasses mostly read high. It followed the changes among bulk Ge–Ga–Se glasses, but among like tellurides it did worse than assuming none. Other temperatures are unchecked, and many such glasses soften or crystallise below 600 K.", "at_300_k_w_per_m_k": 0.135, "along_x_y_and_z_at_300_k_w_per_m_k": [0.127, 0.13, 0.147], "by_temperature_w_per_m_k": {"100 K": 0.127, "150 K": 0.132, "200 K": 0.134, "250 K": 0.134, "300 K": 0.135, "400 K": 0.135, "500 K": 0.136, "600 K": 0.136}}, "notes_on_the_results": {"caution": ["Some or all of this glass's cells have partly unmixed, into domains about as wide as a cell. So the values can depend on the cell's size, and needn't be a uniform glass's. "]}, "run_times": ["r²SCAN+rVV10 relaxation, perturbation theory and Allen–Feldman sums in our DFT code (100 atoms): 4,474 s on 16 vCPUs (AMD EPYC)."]}